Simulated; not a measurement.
{"formula": "Ba2HfS4", "space_group": "Pnma", "property": "spin–orbit splittings at the band edges", "method": {"name": "r²SCAN with spin–orbit coupling", "program": "dft", "known_error": "In our tests on 11 semiconductors with no atom heavier than tellurium, r²SCAN's split-off energies were typically 5% under the measured ones (in Carrier and Wei, arXiv:cond-mat/0403409), while its gaps are usually too narrow, and its spin splittings have had only one test against measurement (Sakano et al., arXiv:1205.3005)."}, "notes": ["The bands, and so the gap, were made self-consistent with spin–orbit coupling, with no atom moved.", "The crystal has an inversion, which with time reversal keeps every level twofold, so no band's spins are split.", "The remaining notes are on the crystal's structure and ground state.", "The gap in r²SCAN+rVV10 is typically 20 to 30% too narrow, by our tests."], "values": {"r²SCAN_gap_without_the_coupling_eV": 2.86, "r²SCAN_gap_with_the_coupling_eV": 2.85, "valence_top_at": "Γ", "conduction_bottom_at": "Γ", "valence_spin_splitting_meV": 0, "valence_spin_splitting_coefficient_α_eV_Å": 0, "conduction_spin_splitting_meV": 0, "conduction_spin_splitting_coefficient_α_eV_Å": 0}, "structure": {"cell": {"a": 9.15, "b": 7.03, "c": 12.709}, "sites": [["Ba", "4c", 0.0218, 0.25, 0.1795], ["Ba", "4c", 0.375, 0.25, 0.931], ["Hf", "4c", 0.2807, 0.25, 0.5729], ["S", "4c", 0.0386, 0.25, 0.9162], ["S", "4c", 0.1886, 0.25, 0.3993], ["S", "8d", 0.1691, 0.5136, 0.652]], "relaxed_in": "r²SCAN+rVV10", "starting_structure": "a guess, made by putting other elements into another crystal's structure, and relaxing or resizing it with learned potentials"}, "ground_state": {"method": "r²SCAN+rVV10", "program": "dft", "energy_above_hull_meV_per_atom": 102, "magnetic_order": "none"}, "notes_on_the_results": {"notes": ["Without the coupling, neither edge is a threefold level that lies clear of the other bands, so no split-off energy is given.", "The remaining notes are on the crystal's structure and ground state.", "Another structure of this formula, one from the Materials Project in space group I4/mmm, lies 100 meV per atom below the crystal."]}, "run_times": {"this_property": ["r²SCAN single point (28 atoms, 12 k-points): 29 s on 4 vCPUs (Intel Xeon).", "r²SCAN single point (28 atoms, 48 k-points): 17 s on 16 vCPUs (Intel Xeon).", "r²SCAN single point with band energies, 2 runs (28 atoms, 12 k-points): 26 s (bands at 44 k-points) and 27 s (bands at 14 k-points) on 16 vCPUs (Intel Xeon).", "r²SCAN+SOC single point with band energies (28 atoms, 12 k-points, with a search for the band edges over many further k-points): 68 s on 16 vCPUs (Intel Xeon).", "Together these used 39 vCPU-minutes."]}}